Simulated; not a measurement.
{"formula": "Rh2S3", "space_group": "R-3c", "property": "spin–orbit splittings at the band edges", "method": {"name": "r²SCAN with spin–orbit coupling", "program": "dft", "known_error": "In our tests on 11 semiconductors with no atom heavier than tellurium, r²SCAN's split-off energies were typically 5% under the measured ones (in Carrier and Wei, arXiv:cond-mat/0403409), while its gaps are usually too narrow, and its spin splittings have had only one test against measurement (Sakano et al., arXiv:1205.3005)."}, "notes": ["The bands, and so the gap, were made self-consistent with spin–orbit coupling, with no atom moved.", "The crystal has an inversion, which with time reversal keeps every level twofold, so no band's spins are split.", "Coordinates of k are in the reciprocal axes of the conventional cell."], "structure": {"cell": {"a": 5.98, "c": 15.823}, "sites": [["Rh", "12c", 0, 0, 0.1502], ["S", "18e", 0.3003, 0, 0.25]], "relaxed_in": "r²SCAN", "starting_structure": "a calculated one from the Materials Project"}, "values": {"r²SCAN_gap_without_the_coupling_eV": 0.67, "r²SCAN_gap_with_the_coupling_eV": 0.66, "valence_top_at": "Γ", "conduction_bottom_at": "zone-boundary point k = (0, 0.5, 1)", "valence_spin_splitting_meV": 0, "valence_spin_splitting_coefficient_α_eV_Å": 0, "conduction_spin_splitting_meV": 0, "conduction_spin_splitting_coefficient_α_eV_Å": 0}, "measured": ["Measured on Rh2S3 (orthorhombic, Pbcn): band gap 0.8 eV (thermal gap).", "Measured on Rh2S3 (Pbcn): band gap 0.8 eV (300 K, thermal activation)."], "ground_state": {"method": "r²SCAN", "program": "dft", "energy_above_hull_meV_per_atom": 0, "magnetic_order": "none"}, "notes_on_the_results": {"notes": ["Without the coupling, neither edge is a threefold level that lies clear of the other bands, so no split-off energy is given.", "The remaining notes are on the crystal's structure and ground state.", "At its size, the gap in r²SCAN is typically 20 to 40% too narrow, by our tests, and can be under half the real one."]}, "run_times": {"this_property": ["r²SCAN+SOC single point with band energies (10 atoms, 108 k-points, with a search for the band edges over many further k-points): 9 s on 16 vCPUs (AMD EPYC)."]}}